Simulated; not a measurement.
{"property": "core-level binding energies and their shifts (XPS)", "surface": "bare wurtzite ZnO(10-10)", "species": "MoF6 (molybdenum hexafluoride), adsorbed whole. Its Mo is bonded to 1 O of the surface; 3 of its F are each bonded to 1 Zn of the surface. Within the slab 1 Zn–O bond opened.", "structure_from": "r²SCAN+rVV10 in our DFT code relaxed it, after a search with a learned potential. It's the lowest structure found in which the adsorbate stays whole, but the search also met a lower product of a reaction. In that functional it lies at -2.34 eV from the clean slab and the free adsorbate.", "series": ["Core levels after adsorption of compounds of Mo on bare wurtzite ZnO(10-10), changing the ligands", "Core levels after adsorption of the compounds MF6 on bare wurtzite ZnO(10-10), changing the central atom M", "Core levels after adsorption of MoF6 on the bare nonpolar faces of hexagonal semiconductors, changing the compound", "Core levels after adsorption of MoF6 on bare oxides, changing the oxide", "Core levels after adsorption of MoF6 on wurtzite ZnO(10-10), changing how the surface is ended"], "slab": "The slab was cut from the bulk crystal, with 4 bilayers, of which the lowest 2 are held. Its back is bare and relaxed. Here its cell has 64 Zn, 64 O, Mo and 6 F in all, on 1.34 nm², which makes 0.75 of the added species per nm².", "definition": "A binding energy is the energy that takes one electron out of that atom's core shell, with the other electrons relaxed and the nuclei held, as in the main line of an X-ray photoelectron spectrum (XPS). It counts from the clean face's vacuum level, with the substrate's own lines held where they are on the clean face, as spectra are aligned in practice. A measured spectrum counts from the sample's Fermi level, and so lies several eV lower, so it's the distances between the lines here, the substrate's included, that compare with one. A shift is this line less the other, so that a positive one is a higher binding energy. Its initial-state part is the change in the depth of the shell's Kohn–Sham level without a hole, and its final-state part is the rest, which is negative where the hole is better screened. Satellites, multiplets and vibrations are left out.", "method": "Plane-wave PAW DFT in VASP 6.6.1, in r²SCAN, HSE06 and PBEsol, all on that one structure, with a cutoff of 450 eV, real-space projectors, Gaussian smearing of 0.05 eV, the Γ point, and the Coulomb kernel cut off across the vacuum. The PAW files are Zn, O, Mo_sv and F. Each energy is the difference of two self-consistent total energies, with and without the hole (ΔSCF). The hole is spherical and has no spin, and the rest of the core is frozen. The runs have no spin. The electron leaves the slab. Our own classical correction turns the thin slab, with a hole in every cell, into a thick solid with one hole. It treats the hole as a charge in a layered dielectric (after Komsa and Pasquarello, Phys. Rev. Lett. 110, 095505, 2013), whose permittivity is the slab's own answer to a field in r²SCAN. With a hole the bands' fillings are held, with few or no empty bands, so VASP's warnings of too few bands and of their order are expected. The energy is minimised until a step gains under 3 meV, or for at most 16 steps (twice, if those still gain over 30), in PBEsol from the ground state's orbitals, and then in each other functional from the last one's. That aims at the state which grows out of the ground state, though where the hole pulls an empty level down, electrons can drift into it. Charges are Bader's, from critic2, and count the hole's own. They're only a rough guide to a shift, since a hole makes its atom's basin swell, and the border between two atoms of one element moves easily. So a species' gain of Bader electrons overstates what the hole draws from the slab, most of all where its atom is bonded to the surface. A bond here is a distance within about 0.4 Å of the sum of two covalent radii.", "scale": "", "known_errors": "Our lab check was on OH, water and small molecules on oxides, half of them on TiO₂. r²SCAN missed 14 measured shifts between two lines of one element in one sample by 0.30 eV on average, or 11% of their mean size (HSE06 by 0.31 eV and PBEsol by 0.29 eV), and by 1.1 at most, and had the right sign in 14 of the 14 of 0.2 eV or more. It missed 4 distances between lines of unlike elements by 0.34 eV on average, or 0.16% (HSE06 by 0.26 eV and PBEsol by 0.53 eV), and by 0.5 at most. That met our own marks. It had no case like this one, with such a species on this sort of substrate, so these values' errors may be larger. A transition metal's own line in a compound is less sure: r²SCAN missed 6 measured shifts of Ti, Cr, Fe and Co between gases by 0.45 eV on average, or 18% (HSE06 by 0.30 eV). The scale of Mo and Zn is set in a metallic crystal, and carries over to other materials less well. On such scales r²SCAN's binding energies of gases were off from measurements by -0.1 to +0.1 eV for Sn, -1.2 to -0.3 eV for Ti, -1.1 to -0.3 eV for Cr, +0.3 to +0.4 eV for Fe and +0.2 to +0.9 eV for Co (at most 0.3%), and no other element was tested. A distance between such a line and another element's has that error too, and shifts between like compounds should be surer. On the molecules by which we chose the PAW files, r²SCAN's shifts differed on average from those of all-electron PySCF, whose whole core relaxes, by 0.17 eV for Mo (3%; 4 molecules; 0.04 eV in the final-state part alone), 0.03 eV for F (3%; 8 molecules; 0.01 eV in the final-state part alone), 0.14 eV for Zn (6%; 3 molecules; 0.29 eV in the final-state part alone) and 0.03 eV for O (2%; 8 molecules; 0.05 eV in the final-state part alone). In tests on a few insulators and semiconductors, a line moved by 0.03 eV on average and 0.16 at most with the holes twice as far apart, at the same coverage (21 holes, in PBEsol); by 0.03 eV on average and 0.10 at most with a thicker slab (9 holes, in PBEsol); by 0.01 eV on average and 0.08 at most with a finer k-mesh (15 holes, in PBEsol); by 0.03 eV on average and 0.13 at most with a cutoff of 600 eV and exact projectors (9 holes, in r²SCAN). Between our thin slabs of one compound, the distance of the substrate's own lines from each other varies by up to about 0.4 eV (0.7 in SrTiO₃). No shift of a surface species from a free molecule was checked against measurements, and such a one also has the error of the face's vacuum level. The lines are for this coverage, and include the field of the species in the other cells. In three PBEsol tests outside metals, a quarter of the coverage moved a line by 0.14 to 0.37 eV, or 14 to 27% of the species' change to the vacuum level. A line also depends on its structure: bonds 0.02 Å shorter moved one molecule's Hf 4f by 0.22 eV.", "substrate": {"about": "Its own lines are of a hole on one atom near the clean slab's middle, which is only 5 Å under its outermost atoms, moved by their initial-state shifts to the mean of that element's atoms there.", "binding_energy_eV": {"Zn 2p3/2": {"r²SCAN": 1026.1, "HSE06": 1026.16, "PBEsol": 1026.03}, "O 1s": {"r²SCAN": 535.47, "HSE06": 535.37, "PBEsol": 535.62}}, "electronic_permittivity_in_the_slab's_middle_in_r²SCAN": 4.6, "change_of_the_vacuum_level_from_the_clean_face's_in_r²SCAN_eV": 0.67}, "lines": [{"line": "Mo 3d5/2", "atom": "Mo1", "which_is": "Mo in MoF6, bonded to 6 F, and to O of the surface", "atoms_like_it_with_itself": 1, "bond_lengths_ang": {"F": [1.83, 1.83, 1.85, 2.06, 2.06, 2.06], "surface O": [1.8]}, "height_over_the_clean_face's_outermost_heavy_atom_ang": 1.8, "rerun": "So r²SCAN and HSE06 were run again from r²SCAN's own ground state, which stops sooner, with less of that transfer, and those are the values here. Where a transfer is real, the first value may be the better one. PBEsol's correction for the images takes the new dipole too. At first r²SCAN gave 238.80 eV.", "doubt": "Its energy was slow to settle, probably as electrons drifted into a level that the hole pulls down. So every functional's value may include some or all of that transfer, and a measured line may be split, or lie higher. The functionals differ by over 1 eV, which is far more than usual.", "binding_energy_eV": {"r²SCAN": 239.05, "HSE06": 240.34, "PBEsol": 238.41}, "shifts": [{"from": "free MoF6's Mo bonded to 6 F", "eV": {"r²SCAN": -4.62, "HSE06": -4.49, "PBEsol": -4.5}, "initial-state_part_in_r²SCAN_eV": -1.66, "final-state_part_in_r²SCAN_eV": -2.96}], "in_r²SCAN": {"bader_charge_without_and_with_the_hole_e": [3.06, 2.72], "species'_gain_of_bader_electrons_with_the_hole": 0.85, "correction_for_the_hole's_images_already_included_eV": 2.37}}, {"line": "F 1s", "atom": "F2", "which_is": "F in MoF6, bonded to Mo, and to Zn of the surface", "atoms_like_it_with_itself": 3, "bond_lengths_ang": {"Mo": [2.06], "surface Zn": [2.09]}, "height_over_the_clean_face's_outermost_heavy_atom_ang": 1.5, "binding_energy_eV": {"r²SCAN": 689.76, "HSE06": 689.86, "PBEsol": 689.68}, "shifts": [{"from": "free MoF6's F bonded to Mo", "eV": {"r²SCAN": -3.39, "HSE06": -3.35, "PBEsol": -3.41}, "initial-state_part_in_r²SCAN_eV": -2.03, "final-state_part_in_r²SCAN_eV": -1.36}], "in_r²SCAN": {"bader_charge_without_and_with_the_hole_e": [-0.69, -0.02], "species'_gain_of_bader_electrons_with_the_hole": 0.27, "range_of_the_like_atoms'_initial-state_shifts_from_this_one_eV": [0.0, 0.14], "correction_for_the_hole's_images_already_included_eV": 2.55}}, {"line": "F 1s", "atom": "F3", "which_is": "F in MoF6, bonded to Mo", "atoms_like_it_with_itself": 1, "bond_lengths_ang": {"Mo": [1.85]}, "height_over_the_clean_face's_outermost_heavy_atom_ang": 3.5, "doubt": "Its energy was slow to settle, probably as electrons drifted into a level that the hole pulls down. So every functional's value may include some or all of that transfer, and a measured line may be split, or lie higher. ", "binding_energy_eV": {"r²SCAN": 689.49, "HSE06": 689.77, "PBEsol": 689.47}, "shifts": [{"from": "free MoF6's F bonded to Mo", "eV": {"r²SCAN": -3.65, "HSE06": -3.44, "PBEsol": -3.63}, "initial-state_part_in_r²SCAN_eV": -1.86, "final-state_part_in_r²SCAN_eV": -1.79}], "in_r²SCAN": {"bader_charge_without_and_with_the_hole_e": [-0.55, 0.05], "species'_gain_of_bader_electrons_with_the_hole": 0.53, "correction_for_the_hole's_images_already_included_eV": 2.72}}, {"line": "F 1s", "atom": "F4", "which_is": "F in MoF6, bonded to Mo", "atoms_like_it_with_itself": 2, "bond_lengths_ang": {"Mo": [1.83]}, "height_over_the_clean_face's_outermost_heavy_atom_ang": 2.3, "doubt": "Its energy was slow to settle, probably as electrons drifted into a level that the hole pulls down. So every functional's value may include some or all of that transfer, and a measured line may be split, or lie higher. ", "binding_energy_eV": {"r²SCAN": 690.11, "HSE06": 690.37, "PBEsol": 690.07}, "shifts": [{"from": "free MoF6's F bonded to Mo", "eV": {"r²SCAN": -3.03, "HSE06": -2.84, "PBEsol": -3.03}, "initial-state_part_in_r²SCAN_eV": -1.23, "final-state_part_in_r²SCAN_eV": -1.8}], "in_r²SCAN": {"bader_charge_without_and_with_the_hole_e": [-0.53, 0.05], "species'_gain_of_bader_electrons_with_the_hole": 0.43, "correction_for_the_hole's_images_already_included_eV": 2.59}}, {"line": "Zn 2p3/2", "atom": "Zn5", "which_is": "surface Zn bonded to 2 O, and to 2 F of the species", "atoms_like_it_with_itself": 1, "bond_lengths_ang": {"O": [1.96, 1.96], "species F": [2.09, 2.09]}, "height_over_the_clean_face's_outermost_heavy_atom_ang": 0.2, "binding_energy_eV": {"r²SCAN": 1027.1, "HSE06": 1027.27, "PBEsol": 1026.89}, "shifts": [{"from": "the substrate's own line", "eV": {"r²SCAN": 0.99, "HSE06": 1.1, "PBEsol": 0.86}, "initial-state_part_in_r²SCAN_eV": 0.5, "final-state_part_in_r²SCAN_eV": 0.49}], "in_r²SCAN": {"bader_charge_without_and_with_the_hole_e": [1.39, 1.96], "correction_for_the_hole's_images_already_included_eV": 2.41}}, {"line": "O 1s", "atom": "O6", "which_is": "surface O bonded to 2 Zn, and to Mo of the species", "atoms_like_it_with_itself": 1, "bond_lengths_ang": {"Zn": [2.06, 2.06], "species Mo": [1.8]}, "height_over_the_clean_face's_outermost_heavy_atom_ang": 0.0, "doubt": "Its energy was slow to settle, probably as electrons drifted into a level that the hole pulls down. So every functional's value may include some or all of that transfer, and a measured line may be split, or lie higher. ", "binding_energy_eV": {"r²SCAN": 536.68, "HSE06": 536.91, "PBEsol": 536.7}, "shifts": [{"from": "the substrate's own line", "eV": {"r²SCAN": 1.21, "HSE06": 1.54, "PBEsol": 1.09}, "initial-state_part_in_r²SCAN_eV": 1.38, "final-state_part_in_r²SCAN_eV": -0.17}], "in_r²SCAN": {"bader_charge_without_and_with_the_hole_e": [-1.04, -0.7], "correction_for_the_hole's_images_already_included_eV": 2.43}}, {"line": "Zn 2p3/2", "atom": "Zn7", "which_is": "surface Zn bonded to 3 O, and to F of the species", "atoms_like_it_with_itself": 1, "bond_lengths_ang": {"O": [1.93, 1.99, 1.99], "species F": [2.04]}, "height_over_the_clean_face's_outermost_heavy_atom_ang": 0.0, "binding_energy_eV": {"r²SCAN": 1026.86, "HSE06": 1027.01, "PBEsol": 1026.71}, "shifts": [{"from": "the substrate's own line", "eV": {"r²SCAN": 0.76, "HSE06": 0.85, "PBEsol": 0.68}, "initial-state_part_in_r²SCAN_eV": 0.47, "final-state_part_in_r²SCAN_eV": 0.29}], "in_r²SCAN": {"bader_charge_without_and_with_the_hole_e": [1.33, 1.91], "correction_for_the_hole's_images_already_included_eV": 2.39}}], "agreement_of_the_functionals": {"shifts_whose_sign_they_agree_on": 7, "shifts_whose_sign_they_disagree_on": 0, "their_mean_span": "0.21 eV, or 8% of the shifts' mean size"}, "clean_face's_top_atoms'_binding_energies_in_r²SCAN_eV": ["O bonded to 3 Zn, 0.0 Å deep: 534.74", "Zn bonded to 3 O, 0.3 Å deep: 1026.92", "Zn bonded to 4 O, 0.8 Å deep: 1025.75", "O bonded to 4 Zn, 1.0 Å deep: 535.83"], "structure": {"about": "In Å, with z along the outward normal. The atoms with lines are numbered, and the rest of the species and the slab's nearest atoms follow.", "cell_ang": [[12.903, 0.0, 0.0], [0.0, 10.392, 0.0], [0.0, 0.0, 23.0]], "atoms": ["Mo1 0.00 0.00 0.00", "F2 -1.18 -1.65 -0.36", "F3 0.00 -0.79 1.68", "F4 1.67 0.58 0.45", "Zn5 0.00 -2.78 -1.67", "O6 0.00 0.01 -1.80", "Zn7 0.00 3.37 -1.82", "F -1.67 0.58 0.45", "F 0.00 2.04 -0.26", "F 1.18 -1.65 -0.36", "O 0.00 5.30 -1.83", "O -1.59 -2.77 -2.81", "O 1.59 -2.77 -2.81", "O -1.54 2.55 -2.77", "O 1.54 2.55 -2.77", "Zn -1.69 0.61 -2.80", "Zn 1.69 0.61 -2.80", "Zn 3.11 -1.90 -2.06", "Zn -3.11 -1.90 -2.06", "Zn -1.69 -4.75 -2.75", "Zn 1.69 -4.75 -2.75", "O 3.20 -0.05 -1.92", "O -3.21 -0.05 -1.91", "O -1.59 -0.11 -4.62", "O 1.59 -0.11 -4.62", "Zn 3.23 3.22 -2.15", "Zn -3.24 3.23 -2.15", "Zn -1.59 3.12 -4.70", "Zn 1.59 3.12 -4.70", "Zn -1.58 -2.09 -4.65", "Zn 1.58 -2.09 -4.65"]}, "run_times": ["the ground state of a slab in VASP, in PBEsol and then r²SCAN and then HSE06, with its answer to a field (135 atoms): 4,049 s on 16 vCPUs (Intel Xeon).", "a core hole of a slab in VASP, in PBEsol and then r²SCAN and then HSE06, 7 runs (135 atoms): 2,326 to 5,514 s each on 16 vCPUs (AMD EPYC, Intel Xeon).", "a core hole of a slab in VASP, in r²SCAN and then HSE06 (135 atoms): 3,579 s on 16 vCPUs (Intel Xeon)."]}